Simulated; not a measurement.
{"title": "Diffusion of K through NbB₂, by Nb vacancies", "series": ["Guests in NbB₂, on the Nb site", "K in conducting borides, oxides and phosphides, on a metal's site"], "method": "Plane-wave PAW DFT in our DFT code, in a neutral periodic cell of the ideal crystal, of fixed size, at 0 K, with no zero-point energy or spin–orbit coupling. The learned potential PET-OMat-S 1.0 proposed starting structures, and gives none of the values. r²SCAN relaxed them with quicker settings: a 2×2×2 k-mesh, a smearing of 0.2 eV, coarser grids, larger cores for a host's late metals, and plane waves that fade out around 390 eV. r²SCAN's energies are single points at those structures, on a 6×6×5 mesh (interpolated from a coarser one) with that cutoff at 390 eV and a search for lower electronic and magnetic states, and are extrapolated from a smearing of 0.1 eV to none. PBEsol, RPBE and optB86b-vdW gave single points on the coarse mesh, with spin only where r²SCAN has moments and with those structures stretched to each one's own lattice, and take r²SCAN's correction for the mesh.", "search": "The potential found 13 forms and tried 64 paths between them. r²SCAN then made 14 relaxations, screened the saddles that could matter by single points, and made 4 climbing-image elastic bands, from bent starts. No saddle's vibrations were calculated. The search allows one vacancy, within 5.6 Å of the guest, and at most one host atom on a wrong site, so it leaves out clusters of vacancies. This is diffusion through the perfect lattice, while in a real film grain boundaries are often much faster.", "definitions": "The migration barrier is the highest saddle of the lowest path found on which the guest can travel without end, over the defect's lowest form. The pair has to travel as a whole, so the vacancy must also get round the guest, or leave it and come back. A binding energy is positive where the two attract. The activation energies are the highest saddle over the lone guest on its site, with and without the cost of making the vacancy, and hold at low temperature while few guests are paired. But where a vacancy costs less than the binding energy, most guests on these sites are paired in equilibrium, so the one with equilibrium vacancies counts from the pair, and equals the migration barrier. Clusters aren't allowed for. A guest that prefers another sort of site has to pay that difference too. A removed host atom joins its own pure element (body-centred cubic Nb; α-rhombohedral B), so energies for different sites aren't for one equilibrium. A relaxation volume is by how much the defect would swell the crystal at a fixed shape (which the bulk modulus also assumes), and directions are on the conventional cell's three axes.", "known_errors": "Against measurements, the main method's activation energies with equilibrium vacancies, taken at a pure element's chemical potential or midway between the two and not at these records' narrower limits, were 51% off on average (2.25 eV, and at worst 101% too high, for Mo in MoSi₂) for 10 cases in TiC, ZrC, NbC, NiAl, MoSi₂, TiSi₂, CoSi₂ and TiN, and 9 were too high. That misses our mark for the values. The other functionals erred alike. The cell's size and the search's limits explain a part. The rest, which wasn't tested, is probably that real samples are off stoichiometry, and diffuse by clusters of defects or along boundaries. So diffusion in a real film may be many decades faster. The barrier wasn't checked apart from the other terms. In tests, a final mesh 1.6 times as dense moved 9 barriers by 0.01 eV on average (0.4% of their size, and 0.03 eV at most), and 21 vacancies' formation energies by 0.03 eV on average (1.4% of their size, and 0.13 eV at most). Cells of twice the size moved 14 barriers by 0.09 eV on average (3.0% of their size, and 0.39 eV at most), and 12 vacancies' formation energies by 0.07 eV on average (2.3% of their size, and 0.29 eV at most). VASP in our DFT code's place moved 7 barriers by 0.01 eV on average (0.3% of their size, and 0.02 eV at most), and 4 vacancies' formation energies by 0.01 eV on average (0.3% of their size, and 0.02 eV at most). The search can miss a lower path or form. Of 53 routes that a test searched again, twice as hard and with other potentials, 4 ended with a saddle or a resting form over 0.1 eV lower, and 2 with one that much higher, by up to 23% of the barrier. Binding energies are less sure in proportion. The denser mesh moved 7 of them by 0.03 eV on average (9% of their size, and 0.06 eV at most), and the larger cells moved 10 by 0.04 eV (10%, and 0.14 eV at most).", "host": {"name": "NbB₂", "structure": "AlB₂ type", "space_group": "P6/mmm (191)", "r²SCAN lattice constants, Å": [3.102, 3.102, 3.324], "r²SCAN bulk modulus, GPa": 297, "supercell": "192 sites, at least 12.41 Å from their images", "formation energy, eV per atom": {"r²SCAN": -0.75, "PBEsol": -0.79, "RPBE": -0.71, "optB86b-vdW": -0.74}, "r²SCAN mean Bader charges, e": {"Nb": 1.42, "B": -0.71}}, "values": {"migration barrier, eV": {"r²SCAN": 6.14, "PBEsol": 6.41, "RPBE": 5.98, "optB86b-vdW": 6.12}, "vacancy's formation energy, eV": {"against pure Nb": {"r²SCAN": 1.35, "PBEsol": 1.87, "RPBE": 1.36, "optB86b-vdW": 1.57}}, "binding energy of the lowest pair, eV": {"r²SCAN": 0.03, "PBEsol": 0.01, "RPBE": 0.02, "optB86b-vdW": 0.01}, "activation energy at a fixed concentration of vacancies, eV": {"r²SCAN": 6.11, "PBEsol": 6.39, "RPBE": 5.97, "optB86b-vdW": 6.11}, "r²SCAN binding energy of a pair 5.37 Å apart, eV": 0.03, "the path's highest hop that moves the guest": {"in which": "the guest moves 2.94 Å", "its top over the lowest pair, eV": {"r²SCAN": 3.17, "PBEsol": 3.31, "RPBE": 3.01, "optB86b-vdW": 3.17}}, "directions": "That barrier is for travel within the (0 0 1) plane or any equivalent. A vacancy that goes further than 5.6 Å from the guest wasn't tried, and might open more directions at that barrier.", "migration barrier in all three dimensions (an upper bound), eV": {"r²SCAN": 8.95, "PBEsol": 8.72, "RPBE": 8.39, "optB86b-vdW": 8.74}, "agreement": "r²SCAN, PBEsol, RPBE and optB86b-vdW put the migration barrier from 5.98 to 6.41 eV, a spread of 7% of r²SCAN's value."}, "rates": {"about": "Each is log₁₀ of a rate in s⁻¹, as ν exp(−E/kT) with that functional's energy. ν is 5.8 THz, the frequency in a sine-shaped well of the limiting hop's r²SCAN height, length and mass. That leaves out the entropy and the number of equivalent hops, which can add two or more decades, and an error of 0.1 eV is 0.75 decades at 400 °C.", "one pair's passages over the highest saddle": {"100 °C": {"r²SCAN": -70.2, "PBEsol": -73.8, "RPBE": -68.1, "optB86b-vdW": -69.9}, "400 °C": {"r²SCAN": -33.2, "PBEsol": -35.2, "RPBE": -32.0, "optB86b-vdW": -33.1}, "800 °C": {"r²SCAN": -16.1, "PBEsol": -17.3, "RPBE": -15.3, "optB86b-vdW": -16.0}}}, "the lowest form, in r²SCAN": {"form": "The guest is on a site of Nb, 0.0 Å from its centre. Empty site: Nb (5.4 Å from the guest).", "guest's nearest atoms' distances, Å": {"B": [2.5, 2.5, 2.5, 2.5, 2.5, 2.5, 2.5, 2.5, 2.5, 2.5, 2.5, 2.5], "Nb": [3.12, 3.12, 3.12, 3.12, 3.13, 3.13]}, "guest's Bader charge, e": 0.48, "guest's Bader volume, Å³": 10.9, "guest's moment, μB": 0.0, "relaxation volume, Å³": 2.2, "atoms around the guest (x y z from it, Å)": "B 1.57 0.91 1.72; B 1.57 0.91 -1.72; B 1.57 -0.91 1.72; B 1.57 -0.91 -1.72; B -1.57 -0.91 1.72; B -1.57 0.91 -1.72; B -1.57 0.91 1.72; B -1.57 -0.91 -1.72; B 0.00 1.82 1.72; B 0.00 1.82 -1.72; B 0.00 -1.82 1.71; B 0.00 -1.82 -1.72; Nb 3.12 0.00 0.00; Nb -3.12 0.00 0.00; Nb 1.55 -2.71 0.00; Nb -1.55 -2.71 0.00; Nb 1.56 2.71 0.00; Nb -1.57 2.71 0.00; Nb 0.00 -0.01 3.37; Nb 0.00 0.00 -3.37"}, "the highest saddle, in r²SCAN": {"on a hop in which": "an atom of Nb moves 3.05 Å", "that atom's nearest atoms' distances, Å": {"B": [2.12, 2.12, 2.2, 2.2, 2.67, 2.67, 2.76], "Nb": [2.61]}, "guest's nearest atoms' distances, Å": {"B": [2.49, 2.49, 2.49, 2.49, 2.51, 2.51, 2.51, 2.51, 2.54, 2.54, 2.54, 2.54], "Nb": [3.07, 3.1, 3.17, 3.18, 3.22]}, "guest's Bader charge, e": 0.5, "guest's Bader volume, Å³": 11.2, "guest's moment, μB": 0.0, "relaxation volume, Å³": 10.2, "atoms around the guest (x y z from it, Å)": "B -0.01 -1.78 1.74; B 1.55 -0.83 1.76; B 1.55 -0.83 -1.76; B -0.01 -1.78 -1.74; B -1.61 -0.83 -1.74; B -1.61 -0.83 1.74; B 1.54 0.99 -1.72; B 1.54 0.99 1.72; B -1.60 0.99 -1.71; B -1.60 0.99 1.71; B -0.03 1.89 -1.70; B -0.03 1.89 1.70; Nb -1.74 -2.53 0.00; Nb 3.09 0.10 0.00; Nb -3.17 0.12 0.00; Nb 1.52 2.79 0.00; Nb -1.60 2.80 0.00; Nb -0.03 0.10 -3.39; Nb -0.03 0.10 3.39"}, "path": {"about": "Energies here are r²SCAN's with the quicker settings, over form A, which is the lowest with the final ones. These hops can be repeated without end, and each round advances the guest by 1.55 Å along [1 0 0] on average.", "forms": {"A": {"energy, eV": 0.0, "form": "The guest is on a site of Nb, 0.0 Å from its centre. Empty site: Nb (5.4 Å from the guest)."}, "B": {"energy, eV": 0.52, "form": "The guest is on a site of Nb, 0.08 Å from its centre. Empty site: Nb (3.0 Å from the guest)."}}, "hops": [{"from": "A", "to": "B", "in which": "an atom of Nb moves 3.05 Å", "top, eV": 6.13}, {"from": "B", "to": "B", "in which": "the guest moves 2.94 Å", "top, eV": 3.13}, {"from": "B", "to": "A", "in which": "an atom of Nb moves 3.05 Å", "top, eV": 6.13}]}, "notes_on_the_results": {"doubts": ["In r²SCAN this ideal crystal would gain by forming vacancies at any chemical potentials, so a real one probably differs from it, and nothing is given for an equilibrium."]}, "run_times": ["r²SCAN relaxation of the perfect supercell, in our DFT code (192 atoms): 84 s on 16 vCPUs (AMD EPYC).", "r²SCAN single points at the full cutoff, on the fine mesh with a search for lower electronic states, and on the coarse mesh, in our DFT code, 2 runs (191 to 192 atoms): 730 to 821 s each on 16 vCPUs (AMD EPYC).", "single points in PBEsol, RPBE, optB86b-vdW, in our DFT code, 2 runs (191 to 192 atoms): 158 to 238 s each on 8 vCPUs (AMD EPYC).", "relaxations of a reference crystal or molecule in each functional, in our DFT code, 8 runs (1 to 36 atoms): 5 to 49 s each on 8 vCPUs (AMD EPYC).", "a search for forms and paths with the learned potential PET-OMat-S 1.0, which only proposes structures (191 atoms): 1,469 s on 8 vCPUs (AMD EPYC).", "a stretch of the search for the lowest path, which is many r²SCAN relaxations and elastic bands, in our DFT code (191 atoms): 183 s on one H100.", "r²SCAN single points at the full cutoff, on the fine mesh with a search for lower electronic states, and on the coarse mesh, in our DFT code, 6 runs (191 to 192 atoms): 31 to 50 s each on one H100.", "single points in PBEsol, RPBE, optB86b-vdW, in our DFT code, 2 runs (191 to 192 atoms): 13 to 31 s each on one H100.", "a search for single sites' forms with the learned potential PET-OMat-S 1.0, which only proposes structures, 2 runs (191 to 192 atoms): 75 to 722 s each on 4 vCPUs (AMD EPYC).", "r²SCAN relaxations of one site, in our DFT code, 2 runs (191 to 192 atoms): 99 to 159 s each on 8 vCPUs (AMD EPYC, AMD EPYC 9755)."]}